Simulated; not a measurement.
{"material": "amorphous La₂Hf₂O₇", "defect": "Co in place of Hf", "method": "These results are calculated by density functional theory, in the hybrid HSE06 unless a key names another functional. The film is modelled by 6 periodic cells, with no surface, which were chosen from 8 for a low energy and a wide gap. First the learned potential PET-MAD-S 1.6 quenched them from the melt at about 80 K/ps, with springs to keep hot anions from pairing. r²SCAN then aged each by keeping whichever of over 100 local disturbances lowered it, and r²SCAN+rVV10 relaxed it to zero stress. Plain r²SCAN then relaxed its atoms once more. Each site is a random Hf atom of a cell. The film only relaxes about the defect, and isn't melted or annealed with it, so an impurity that was there during growth may be bonded otherwise. Our plane-wave PAW DFT code relaxed each charge at fixed volume and spin, first in r²SCAN (500 eV) from distorted starts and from the neighbouring charges' structures, and then in HSE06 (450 eV) from the best of those, at Γ. Spin–orbit coupling and zero-point motion are left out. Charged cells have Kumagai and Oba's correction, and vertical levels that of Gake et al., both in our own code, with the film's dielectric constants from perturbation theory in r²SCAN, at Γ in one to three of its cells.", "known_error": "In our tests, mostly on vacancies, H and main-group guests in oxides and nitrides, a site's thermodynamic level in HSE06 moved by 0.05 eV in VASP at the same structures (root mean square), by 0.2 in a cell four times as large, and by 0.2 with 60% more starts, which moved a mean of six sites by 0.1. Most hardly moved, and a few by 1 eV or more. Those starts moved HSE06's vertical levels by 0.4 eV, and formation energies in both HSE06 and r²SCAN by 0.2, apart from two sites in Si₃N₄. Where we compared them, HSE06's gaps of such cells lay from about 1.5 eV under measured ones (SiO₂ and AlN) to about 1 over (Nb₂O₅), so whether a level near an edge is in a real film's gap isn't settled.", "check_against_measurements": "In HSE06, eleven vertical levels in amorphous oxides were 0.9 eV from measured absorption, photoemission and detrapping energies (root mean square), which misses our bar of 0.6, though an absorption also has the attraction that these leave out. The error in a change was 1.2 eV, against 2.1 for predicting none. HSE06's thermodynamic levels in two silicate glasses failed against redox potentials in melts: under 80% of pairs were in order, and changes were worse than predicting none. A melt compensates each charge and these cells don't, and the errors follow the defect's charge, by about 1 eV for each unit.", "definitions": "A level is the Fermi level at which two relaxed charges are equal in energy, whatever barrier lies between them. A vertical level keeps the atoms of its first charge, and has no attraction between electron and hole. Each method's edges are its own highest filled and lowest empty levels of the same cell with nothing added. They can be tail states, and they and the film's own traps can lie on the miscoordinated atoms that a fast quench leaves. U is the level at which a charge gains an electron less that at which it loses one. It is given only at sites where every carrier is on or beside the defect, and the spin on the Co changes in both steps with no bond between anions made or broken, so its mean needn't be the difference of the mean levels. A carrier counts as spread if under about half of it lies in a sphere of 15 atoms' volume. So small a cell can't hold a shallow, hydrogen-like state. A state with no unpaired electron is spin-restricted. Each method has its own state of each charge, which is the lowest that it found, except that one with a spread carrier has to be 0.7 eV lower to count, and one with a carrier trapped elsewhere 0.5 eV. Charges that weren't tried can be lower, as the film itself can trap further carriers. A bond is any contact within 0.45 Å of the covalent radii's sum that no third atom bridges at over 80°. Formation energies have the Fermi level at the method's own valence edge, and exchange atoms with fcc Co and hcp Hf. They leave out what the glass itself gained, where undoing the defect shows a gain. If the Co held all the change, its formal valence would be the charge plus 4. An atom's spin or share is that in its Voronoi cell.", "charges_tried": ["+1", "0", "−1", "−2", "−3"], "site": "5 of 6", "place_angstrom": [6.5, 5.55, 7.18], "bonds_of_the_Hf_that_was_there_in_r2scan": "O at 2.00, O at 2.01, O at 2.03, O at 2.12, O at 2.13, O at 2.21 Å", "the_host_cells_atoms_by_number_of_bonds_in_r2scan": {"Hf": {"5": 2, "6": 14, "7": 4}, "La": {"5": 2, "6": 7, "7": 5, "8": 5, "9": 1}, "O": {"3": 24, "4": 44, "5": 2}}, "structure_before_relaxing_made_from_the_r2scan_host": {"lattice_angstrom": [[11.899, -0.365, -0.231], [-0.368, 11.691, 0.046], [-0.236, 0.042, 11.936]], "positions_angstrom": {"Hf1": [4.36, 4.83, 10.42], "Hf2": [-0.36, 4.42, 7.81], "Hf3": [10.73, 1.44, 4.86], "Hf4": [8.72, 1.17, 11.61], "Hf5": [6.65, 6.74, 0.29], "Hf6": [11.74, 10.72, 6.38], "Hf7": [5.4, 2.03, 7.09], "Hf8": [2.79, 7.73, 11.57], "Hf9": [5.61, 8.45, 5.95], "Hf10": [6.0, 10.25, 0.56], "Hf11": [2.76, 11.02, 0.64], "Hf12": [8.7, 8.66, 7.18], "Hf13": [7.12, 3.21, 9.58], "Hf14": [0.74, 11.74, 2.92], "Hf15": [0.23, 8.79, 0.29], "Hf16": [10.09, 6.16, 1.78], "Hf17": [4.62, 1.49, 10.52], "Hf18": [5.5, 7.94, 9.35], "Hf19": [1.85, 5.92, 2.36], "La20": [-0.14, 8.06, 8.84], "La21": [0.71, 4.79, 11.11], "La22": [3.4, 2.8, 1.83], "La23": [7.31, 3.71, 1.19], "La24": [11.99, 7.3, 4.8], "La25": [2.93, 6.33, 7.58], "La26": [9.12, 5.72, 10.31], "La27": [10.98, 2.93, 1.85], "La28": [7.02, 1.03, 3.57], "La29": [3.44, -0.05, 5.24], "La30": [1.87, 1.81, 8.21], "La31": [3.19, 10.28, 8.99], "La32": [7.8, 8.74, 3.3], "La33": [9.36, 0.71, 7.9], "La34": [5.45, 5.25, 4.05], "La35": [9.36, 4.45, 4.96], "La36": [8.66, 9.44, 10.55], "La37": [0.07, 0.48, 10.92], "La38": [1.88, 3.38, 5.0], "La39": [3.7, 8.69, 3.12], "O40": [1.29, 7.78, 7.06], "O41": [9.64, 0.12, 10.1], "O42": [6.62, 1.69, 10.95], "O43": [0.68, 1.42, 6.04], "O44": [7.0, 8.5, 1.05], "O45": [8.78, 3.09, 10.68], "O46": [7.85, 4.75, 8.45], "O47": [10.32, 2.72, 6.73], "O48": [5.09, 5.92, 8.73], "O49": [0.65, 10.6, 4.66], "O50": [2.71, 0.61, 10.42], "O51": [10.71, 8.88, 6.57], "O52": [8.85, 2.06, 4.51], "O53": [3.42, 2.11, 6.47], "O54": [6.28, 10.62, 2.55], "O55": [11.52, 3.2, 4.21], "O56": [5.49, 9.63, 10.47], "O57": [7.5, 9.18, 5.56], "O58": [4.84, 6.54, 6.11], "O59": [4.14, 9.15, 0.79], "O60": [2.59, 5.08, 9.62], "O61": [9.22, 4.46, 2.61], "O62": [2.23, 7.07, 4.05], "O63": [4.69, 6.82, 11.15], "O64": [7.81, 10.96, 0.09], "O65": [1.83, 11.06, 7.26], "O66": [4.22, 9.64, 5.16], "O67": [-0.05, 6.1, 2.98], "O68": [11.06, 9.44, 10.42], "O69": [7.27, 1.94, 8.03], "O70": [8.5, 1.77, 1.54], "O71": [8.41, 5.88, 0.6], "O72": [2.38, 1.5, 3.67], "O73": [8.27, 10.13, 8.27], "O74": [9.85, 11.44, 5.93], "O75": [7.48, 5.72, 5.44], "O76": [6.91, 7.59, 7.59], "O77": [1.32, 3.99, 1.63], "O78": [6.42, 4.71, 10.98], "O79": [11.2, 5.35, 9.08], "O80": [2.66, 5.85, 12.44], "O81": [10.92, 1.37, 0.15], "O82": [5.02, 3.19, 9.2], "O83": [7.24, 7.44, 10.39], "O84": [5.66, 3.89, 6.37], "O85": [4.77, 9.0, 7.75], "O86": [11.01, 5.53, 6.2], "O87": [10.32, 7.76, 0.46], "O88": [5.79, 7.75, 3.93], "O89": [1.85, 9.72, 11.23], "O90": [11.32, 0.68, 3.07], "O91": [0.34, 10.52, 1.32], "O92": [1.78, 7.91, 1.48], "O93": [3.21, 4.65, 3.4], "O94": [5.77, 2.87, 2.82], "O95": [1.49, 4.3, 7.12], "O96": [9.46, 7.66, 8.78], "O97": [2.02, 0.97, 1.05], "O98": [0.25, 3.07, 9.37], "O99": [-0.05, 0.22, 8.43], "O100": [5.94, 5.64, 1.81], "O101": [0.79, 7.34, 10.96], "O102": [4.95, 0.15, 0.26], "O103": [3.96, 3.14, 11.55], "O104": [9.7, 7.32, 3.42], "O105": [10.92, 4.94, 0.22], "O106": [3.21, 7.97, 9.54], "O107": [2.75, 10.79, 2.68], "O108": [4.66, 0.71, 8.61], "O109": [5.71, 0.85, 5.55], "Co110": [6.5, 5.55, 7.18]}}, "gap_in_hse06_ev": 5.45, "gap_in_r2scan_ev": 4.37, "levels": [{"charges": "+1/0", "above_valence_edge_in_hse06_ev": 1.34, "below_conduction_edge_in_hse06_ev": 4.11, "above_valence_edge_in_r2scan_ev": 0.43}, {"charges": "0/−1", "above_valence_edge_in_hse06_ev": 1.35, "below_conduction_edge_in_hse06_ev": 4.1, "above_valence_edge_in_r2scan_ev": 1.34}, {"charges": "−1/−2", "above_valence_edge_in_hse06_ev": 2.53, "below_conduction_edge_in_hse06_ev": 2.92, "above_valence_edge_in_r2scan_ev": 2.23}, {"charges": "−2/−3", "above_valence_edge_in_hse06_ev": 4.89, "below_conduction_edge_in_hse06_ev": 0.56, "above_valence_edge_in_r2scan_ev": 3.78}], "vertical_levels": [{"from_charge": "+1", "to_charge": "0", "above_valence_edge_in_hse06_ev": 4.06, "below_conduction_edge_in_hse06_ev": 1.39}, {"from_charge": "0", "to_charge": "−1", "above_valence_edge_in_hse06_ev": 2.5, "below_conduction_edge_in_hse06_ev": 2.95}, {"from_charge": "−1", "to_charge": "0", "above_valence_edge_in_hse06_ev": 0.17, "below_conduction_edge_in_hse06_ev": 5.28}, {"from_charge": "−1", "to_charge": "−2", "above_valence_edge_in_hse06_ev": 3.69, "below_conduction_edge_in_hse06_ev": 1.76}, {"from_charge": "−2", "to_charge": "−1", "above_valence_edge_in_hse06_ev": 1.36, "below_conduction_edge_in_hse06_ev": 4.09}, {"from_charge": "−3", "to_charge": "−2", "above_valence_edge_in_hse06_ev": 3.53, "below_conduction_edge_in_hse06_ev": 1.92}], "u_by_charge_in_hse06_ev": {"−1": 1.18, "−2": 2.36}, "states_in_hse06": [{"charge": "+1", "unpaired_electrons": 0, "carriers": "on or beside the defect", "lowest_of_the_charges_tried_at_fermi_levels": "below 1.34 eV", "formation_energy_in_r2scan_ev": 8.09, "correction_included_in_hse06_ev": -0.08, "bonds_of_the_added_Co": "O at 1.87, O at 1.91, O at 1.92, O at 1.92, O at 1.94, O at 1.96 Å", "new_bonds_between_anions": ["O75–O84 at 1.42 Å"], "other_minima": [{"uncorrected_energy_over_this_in_hse06_ev": 0.53, "unpaired_electrons": 2}, {"uncorrected_energy_over_this_in_hse06_ev": 0.73, "unpaired_electrons": 2}, {"uncorrected_energy_over_this_in_hse06_ev": 0.8, "unpaired_electrons": 2}, {"uncorrected_energy_over_this_in_hse06_ev": 1.06, "unpaired_electrons": 4}, {"uncorrected_energy_over_this_in_hse06_ev": 1.18, "unpaired_electrons": 4}, {"uncorrected_energy_over_this_in_hse06_ev": 1.61, "unpaired_electrons": 0}], "unpaired_electrons_tried_in_either_method": [0, 2, 4], "starts": {"HSE06": 9, "r²SCAN": 16}, "largest_force_ev_per_angstrom": 0.031, "relaxed_positions_of_atoms_that_moved_over_0.15_angstrom": {"Hf7": [5.44, 1.9, 7.16], "Hf11": [2.77, 10.91, 0.78], "O45": [8.79, 3.11, 10.49], "O46": [7.66, 4.93, 8.44], "O50": [2.69, 0.78, 10.2], "O75": [6.98, 4.66, 5.8], "O84": [5.88, 4.03, 6.43], "O86": [10.87, 5.5, 6.14], "O87": [10.32, 7.83, 0.61], "O104": [9.53, 7.22, 3.49], "O108": [4.85, 0.62, 8.6], "Co110": [6.29, 5.66, 7.32]}}, {"charge": "0", "unpaired_electrons": 1, "carriers": "on or beside the defect", "lowest_of_the_charges_tried_at_fermi_levels": "above 1.34 eV and below 1.35 eV", "formation_energy_in_r2scan_ev": 8.52, "bonds_of_the_added_Co": "O at 1.79, O at 1.85, O at 1.89, O at 1.92, O at 1.96, O at 1.99 Å", "atoms_with_most_spin": [{"atom": "Co110", "spin": 0.99}], "other_minima": [{"uncorrected_energy_over_this_in_hse06_ev": 0.19, "unpaired_electrons": 3}, {"uncorrected_energy_over_this_in_hse06_ev": 0.22, "unpaired_electrons": 5}, {"uncorrected_energy_over_this_in_hse06_ev": 0.26, "unpaired_electrons": 3}, {"uncorrected_energy_over_this_in_hse06_ev": 0.32, "unpaired_electrons": 5}, {"uncorrected_energy_over_this_in_hse06_ev": 1.0, "unpaired_electrons": 1}], "unpaired_electrons_tried_in_either_method": [1, 3, 5], "starts": {"HSE06": 6, "r²SCAN": 13}, "largest_force_ev_per_angstrom": 0.026, "relaxed_positions_of_atoms_that_moved_over_0.15_angstrom": {"Hf13": [7.1, 3.29, 9.41], "La35": [9.21, 4.36, 5.05], "O40": [1.23, 7.62, 7.08], "O45": [8.82, 3.09, 10.36], "O46": [7.62, 4.9, 8.28], "O70": [8.54, 1.87, 1.42], "O75": [7.35, 5.68, 5.66], "O84": [5.67, 4.0, 6.48], "Co110": [6.36, 5.64, 7.14]}}, {"charge": "−1", "unpaired_electrons": 4, "carriers": "on or beside the defect", "lowest_of_the_charges_tried_at_fermi_levels": "above 1.35 eV and below 2.53 eV", "formation_energy_in_r2scan_ev": 9.86, "correction_included_in_hse06_ev": 0.23, "bonds_of_the_added_Co": "O at 1.84, O at 1.97, O at 2.01, O at 2.08, O at 2.14, O at 2.24 Å", "atoms_with_most_spin": [{"atom": "Co110", "spin": 3.19}, {"atom": "O75", "spin": 0.3, "from_the_added_atom_angstrom": 1.8, "bonds": "Co at 1.84, La at 2.33, La at 2.47 Å"}, {"atom": "O46", "spin": 0.12, "from_the_added_atom_angstrom": 2.0, "bonds": "Co at 1.97, Hf at 2.00, La at 2.40 Å"}, {"atom": "O84", "spin": 0.11, "from_the_added_atom_angstrom": 2.0, "bonds": "Hf at 1.98, Co at 2.01, La at 2.58 Å"}], "other_minima": [{"uncorrected_energy_over_this_in_hse06_ev": 0.25, "unpaired_electrons": 0}, {"uncorrected_energy_over_this_in_hse06_ev": 0.32, "unpaired_electrons": 2}], "unpaired_electrons_tried_in_either_method": [0, 2, 4], "starts": {"HSE06": 3, "r²SCAN": 16}, "largest_force_ev_per_angstrom": 0.038, "relaxed_positions_of_atoms_that_moved_over_0.15_angstrom": {"La35": [9.23, 4.39, 5.02], "O45": [8.81, 3.05, 10.5]}}, {"charge": "−2", "unpaired_electrons": 3, "carriers": "on or beside the defect", "lowest_of_the_charges_tried_at_fermi_levels": "above 2.53 eV and below 4.89 eV", "formation_energy_in_r2scan_ev": 12.09, "correction_included_in_hse06_ev": 0.62, "bonds_of_the_added_Co": "O at 2.06, O at 2.06, O at 2.11, O at 2.14, O at 2.18, O at 2.34 Å", "atoms_with_most_spin": [{"atom": "Co110", "spin": 2.74}], "other_minima": [{"uncorrected_energy_over_this_in_hse06_ev": 0.07, "unpaired_electrons": 3}], "unpaired_electrons_tried_in_either_method": [1, 3], "starts": {"HSE06": 2, "r²SCAN": 13}, "largest_force_ev_per_angstrom": 0.022, "relaxed_positions_of_atoms_that_moved_over_0.15_angstrom": {"La35": [9.18, 4.41, 5.01], "O50": [2.66, 0.73, 10.31], "O58": [4.7, 6.58, 6.05]}}, {"charge": "−3", "unpaired_electrons": 2, "carriers": "on or beside the defect", "lowest_of_the_charges_tried_at_fermi_levels": "above 4.89 eV", "formation_energy_in_r2scan_ev": 15.87, "correction_included_in_hse06_ev": 1.09, "bonds_of_the_added_Co": "O at 2.06, O at 2.10, O at 2.12, O at 2.34 Å", "atoms_with_most_spin": [{"atom": "Co110", "spin": 2.0}], "other_minima": [{"uncorrected_energy_over_this_in_hse06_ev": 0.07, "unpaired_electrons": 2}, {"uncorrected_energy_over_this_in_hse06_ev": 0.41, "unpaired_electrons": 4, "carriers": "some trapped elsewhere in the film"}], "unpaired_electrons_tried_in_either_method": [0, 2, 4], "starts": {"HSE06": 3, "r²SCAN": 14}, "largest_force_ev_per_angstrom": 0.034, "relaxed_positions_of_atoms_that_moved_over_0.15_angstrom": {"Hf7": [5.53, 2.17, 7.01], "Hf9": [5.58, 8.28, 6.04], "Hf11": [2.77, 10.91, 0.81], "Hf13": [7.08, 3.39, 9.53], "Hf18": [5.64, 7.82, 9.31], "La24": [11.9, 7.06, 4.78], "La31": [3.32, 10.29, 9.08], "La32": [7.77, 8.09, 3.42], "La35": [8.96, 4.3, 5.03], "La39": [3.62, 8.65, 3.25], "O40": [1.12, 7.52, 7.03], "O46": [8.04, 4.82, 8.54], "O48": [5.0, 5.94, 8.86], "O50": [2.61, 0.88, 10.2], "O53": [3.54, 2.31, 6.47], "O54": [6.06, 10.74, 2.46], "O56": [5.33, 9.54, 10.42], "O57": [7.52, 8.98, 5.54], "O58": [4.75, 6.43, 6.14], "O60": [2.55, 4.88, 9.56], "O67": [0.0, 5.93, 2.89], "O68": [11.06, 9.57, 10.57], "O75": [7.6, 5.98, 4.41], "O77": [1.33, 3.94, 1.48], "O80": [2.66, 5.79, 12.25], "O84": [6.26, 3.75, 5.98], "O85": [4.6, 8.75, 7.8], "O86": [10.7, 5.43, 6.08], "O88": [5.56, 7.69, 4.01], "O91": [0.44, 10.4, 1.54], "O94": [5.76, 2.75, 2.71], "O95": [1.38, 4.38, 7.03], "O96": [9.54, 7.78, 8.86], "O101": [0.66, 7.34, 11.07], "O102": [4.84, 0.03, 0.06], "O104": [9.98, 7.35, 3.32], "O106": [2.74, 7.96, 9.53], "O107": [2.82, 10.81, 2.83], "Co110": [6.35, 5.26, 7.38]}}]}